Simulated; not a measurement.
{"formula": "CsCeCrO4", "space_group": "Imma", "property": "refractive index and optical absorption", "method": {"name": "r²SCAN+U by independent particles, moved to HSE06's gap, without excitons, local fields, phonons or spin–orbit coupling", "program": "dft", "known_error": "We have no test on magnets, and in our tests on 54 other crystals with direct gaps over 1.2 eV, it missed the refractive index measured below the gap by 3% on average."}, "notes": ["The onsets share the error of HSE06's gap. In our tests on 44 magnetic insulators of 3d metals, HSE06 missed the measured gap, mostly an edge of absorption, by 0.7 eV on average, and was usually too wide.", "Coordinates of k are in the reciprocal axes of the conventional cell.", "The remaining notes are on the crystal's structure and ground state.", "In our tests on oxides, the gap in r²SCAN with a U missed measured ones by 0.5 eV on average, and was about as often too wide as too narrow.", "r²SCAN+U can choose the wrong magnetic order, or give one to a crystal that really has none."], "caution": "Some of these results are doubtful; see the notes after them.", "values": {"refractive_index_at_long_wavelengths": 2.12, "electronic_permittivity": 4.48, "refractive_index_at_589_nm": 2.22, "refractive_index_at_589_nm_by_polarisation": {"along a": 2.11, "along b": 2.27, "along c": 2.27}, "birefringence_at_long_wavelengths": 0.116, "birefringence_at_589_nm": 0.159, "abbe_number": null, "onset_of_direct_absorption_at_1_per_μm_eV": 2.65, "onset_above_band_gap_eV": 0.27, "onset_of_direct_absorption_at_10_per_μm_eV": 3.35, "direct_absorption_at_589_nm_per_μm": 0, "efficiency_of_an_ideal_solar_cell_0.5_μm_thick_by_direct_absorption_percent": 9.8}, "structure": {"cell": {"a": 6.424, "b": 7.475, "c": 9.435}, "sites": [["Cs", "4e", 0, 0.25, 0.6575], ["Ce", "4a", 0, 0, 0], ["Cr", "4c", 0.25, 0.25, 0.25], ["O", "8h", 0, 0.0792, 0.2327], ["O", "8i", 0.2086, 0.25, 0.0336]], "relaxed_in": "r²SCAN+U (U = 1 eV on Ce and 1 eV on Cr)", "starting_structure": "a calculated one from the Alexandria database"}, "ground_state": {"method": "r²SCAN+U", "program": "dft", "energy_above_hull_meV_per_atom": 313, "magnetic_order": "ferromagnetic"}, "notes_on_the_results": {"notes": ["Every transition is moved up by 1.53 eV, which makes the least direct gap 2.43 eV, as in HSE06. The band gap in HSE06 is 2.38 eV, and without phonons nothing is absorbed between the two.", "The transition across r²SCAN+U's least direct gap, at the zone-boundary point k = (0, 0.5, 0.5), is forbidden or nearly so: its Kane energy 2|p|²/m is under 0.01 eV. No transition at that point up to 3.0 eV higher has a mean Kane energy of 1 eV.", "Some polarisation reaches 1 per μm at 2.53 eV, and at 3.04 eV all of them do, a spread of 0.51 eV. By axis, it is first reached at 3.04 eV along a, 2.53 eV along b and 2.61 eV along c.", "Up to 9 eV, the mean ε₂, smoothed by 0.1 eV, has peaks of 1.5 at 3.5 eV, 3.1 at 4.6 eV and 4.8 at 7.9 eV.", "The mean index rises by 0.1199 from 656 to 486 nm, for an Abbe number of 10.2, which doesn't count, since the crystal absorbs at or near those wavelengths.", "Sunlight (AM1.5G) offers 7.8 mA/cm² above the band gap of 2.38 eV, of which a film 500 nm thick on a mirror, with no reflection at its front, absorbs 5.2. With only the radiative loss of a perfect absorber with that gap, a film's efficiency would be 9.8%. That is as uncertain as the absorption near the edge.", "The shift exceeds the gap that it corrects, so the strength of the absorption near the edge is uncertain. Where that absorption is strong, the index is uncertain too, even at long wavelengths. In a magnet one shift for all transitions is crude, and those within an ion's own shell, which colour many such crystals, are missing. r²SCAN+U misplaces the f levels of Ce, so the transitions from or to them are unreliable."]}, "run_times": {"this_property": ["HSE06 single point with band energies (14 atoms, 45 k-points, bands at 5 k-points, spin-polarised): 3.0 min on 16 vCPUs (Intel Xeon).", "r²SCAN+U single point with independent-particle optics, 2 runs (14 atoms, 256 k-points, spin-polarised): 45 s (1 k-point for the optics, 53 empty bands) and 6.9 min (81 empty bands, k·p interpolation between the k-points) on 16 vCPUs (Intel Xeon).", "Together these used 2.8 vCPU-hours."]}}